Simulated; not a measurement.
{"formula": "Sc2Sn", "space_group": "Pnma", "property": "a calculation that gave no result", "of": {"calculation": "magnetocrystalline anisotropy", "settings": {"functional": "r2SCAN", "self-consistent": false}}, "method": {"name": "magnetocrystalline anisotropy, for the crystal as relaxed in r²SCAN", "program": "dft"}, "caution": "The crystal's structure or ground state is in some doubt; see the notes after the results.", "structure": {"cell": {"a": 6.287, "b": 4.588, "c": 9.56}, "sites": [["Sc", "4c", 0.0819, 0.25, 0.2086], ["Sc", "4c", 0.1607, 0.25, 0.5453], ["Sn", "4c", 0.1931, 0.25, 0.8695]], "relaxed_in": "r²SCAN", "starting_structure": "a calculated one from the Alexandria database"}, "ground_state": {"method": "r²SCAN", "program": "dft", "energy_above_hull_meV_per_atom": 43, "magnetic_order": "ferromagnetic", "kind_of_order_is_decided_in_this_method": false}, "notes_on_the_results": {"notes": ["The anisotropy is not settled, since the spins' response to spin–orbit coupling could not be solved.", "The remaining notes are on the crystal's structure and ground state.", "The magnetic order is undecided, since the lowest states are too close to rank with confidence. DFT often gives a metal weak moments that the real one lacks, so this one's may not be real."]}, "run_times": {"this_calculation": ["r²SCAN single point with force-theorem magnetic anisotropy, stopped by an error (12 atoms, 128 k-points, spin-polarised): 49 s on 16 vCPUs (AMD EPYC)."]}}